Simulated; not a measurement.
{"formula": "SrAgP", "space_group": "P-6m2", "property": "orbital make-up of the electronic states", "method": {"name": "r²SCAN, with Löwdin's projections of the states", "program": "our DFT code", "known_error": "In our tests on 61 crystals, our DFT code and VASP agreed within 0.05 eV on a centre and 1 point on a share nine times in ten, but another choice of orbitals often changes a share by 10 to 60% of itself, and typically moves a centre by 0.1 eV, or by 0.3 for an early metal's d and 0.7 for a metal's p."}, "notes": ["Our DFT code projects the states on free atoms' orbitals, made orthogonal by Löwdin's method, and our own script averages over energy, so counts and shares are approximate.", "A shell's centre is the mean energy of the middle 80% of its filled states, over all its element's atoms, and its marks are the means around their 10% and 90% points. Its count includes its share of the bonds, so a formally empty shell has one too.", "Energies are from the Fermi level, and states are counted down to −12 eV, or −17 for P 3p. A shell may have gaps between its marks, so its centre is a mean and needn't be a level. Weight in a distant band can pull a mark far out, and the centre too.", "Densities of states are of both spins, and are converged to about 5%, except beside narrow peaks and in dips. Those at the Fermi level are averaged over about 0.1 eV, so beside a steep edge they take in its tail.", "The rest of the states lies in shells that aren't named, such as most elements' outer s, or in no orbital, as between the atoms. Most metals' empty p shells aren't projected on, so their neighbours' counts and shares take in part of that weight.", "The empty d shell of Sr is projected on for the shares, and not for the counts.", "The d shell of Sr is wide enough to take in part of the neighbours' states, so its weight at the Fermi level can be too high."], "values": {"filled_shells": {"Ag 4d": {"electrons_per_atom": 9.8, "centre_eV": -5.57, "lower_mark_eV": -6.1, "upper_mark_eV": -4.2}, "P 3p": {"electrons_per_atom": 4.6, "centre_eV": -2.76, "lower_mark_eV": -5.9, "upper_mark_eV": -1.1}}, "states_at_the_fermi_level_per_eV_per_atom": 0.099, "mean_states_per_eV_per_atom_in_ranges_from_the_fermi_level": {"−1.5 to 0 eV": 0.28, "−0.3 to 0 eV": 0.055, "0 to 0.3 eV": 0.21, "0 to 1.5 eV": 0.32}, "shares_at_the_fermi_level_percent": {"Sr 4d": 44, "P 3p": 23, "Ag 4d": 6, "the rest": 27}, "states_at_the_fermi_level_per_eV_per_atom_of_its_element": {"Sr 4d": 0.13, "Ag 4d": 0.016, "P 3p": 0.068}}, "structure": {"cell": {"a": 4.364, "c": 4.296}, "sites": [["Sr", "1a", 0, 0, 0], ["Ag", "1d", "1/3", "2/3", 0.5], ["P", "1f", "2/3", "1/3", 0.5]], "relaxed_in": "r²SCAN", "starting_structure": "a calculated one from the Alexandria database"}, "ground_state": {"method": "r²SCAN", "program": "our DFT code", "energy_above_hull_meV_per_atom": 45, "magnetic_order": "none"}, "notes_on_the_results": {"notes": ["Within 1.5 eV of the Fermi level the density of states, per eV and atom and averaged over about 0.1 eV, is highest (0.65) at the lower end of that range. Within 1.5 eV of the Fermi level it is lowest (0.050) at −0.15 eV.", "The remaining notes are on the crystal's structure and ground state.", "The crystal lies 45 meV per atom above another structure of this formula, a measured one (COD 7209350) in space group P6_3/mmc."]}, "run_times": {"this_property": ["Our DFT code, r²SCAN single point with density of states, 2 runs (3 atoms, 648 k-points, 4,335-point k-mesh for the density of states): 20 to 22 s each on 4 vCPUs (Intel Xeon).", "Of these, the runs added for the analysis of the shells (methods run: r²SCAN) used 88 vCPU-seconds.", "Of these, the runs added for the analysis of the Fermi level (methods run: r²SCAN) used 80 vCPU-seconds.", "A calculation may also rest on runs that weren't added for it."]}}